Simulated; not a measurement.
{"material": "amorphous C₇₈H₂₂ at 2.661 g/cm³", "family": "covalent amorphous films", "design": {"base": "C", "second": "H", "second_percent": 22, "third": null, "third_percent": 0, "fourth": null, "fourth_percent": 0, "packing": 89}, "nominal_atomic_percent": {"C": 78.0, "H": 22.0}, "method": "One cell of this glass, which learned potentials quenched from the melt and DFT then relaxed. One cell's values scatter about the glass's. Springs hindered gas molecules from forming while it was hot, and where there is Si they also hinder any O from bonding to C or H. The density is an input. So fast a quench leaves far more dangling bonds than a real film has, and the composition may really crystallise or unmix. VASP then calculated the cells in r²SCAN+rVV10 at one k-point, without spin. A learned potential proposes how the ions follow a strain or a field, and directions in which it slides are pinned. That can leave one cell's modulus a fifth too high. The moduli are Voigt's averages, an upper bound. Neighbours are counted within 0.4 Å of the sum of their covalent radii but not across four-membered rings, and their means are over the atoms other than hydrogen. The mean bond length averages each kind of bond's median, and leaves out bonds to hydrogen. The formation energy is from the elements' crystals and molecules, with no correction. The electrons' responses are plain r²SCAN's. The spectrum is of independent electrons on a finer mesh, with the empty bands raised by HSE06's shift. The index is at 633 nm, from ε∞ in a finite field, with that spectrum's dispersion.", "check_against_measurements": {"summary": "Against measurements on deposited films, at their measured densities, this method's mean error, and its root-mean-square error in a change, were: Young's modulus 15% high and 31% (9 cases, and 4 with no value); index 31% high and 76% (10 cases, and 7 with no value); dielectric constant κ 4% low and 23% (13 cases, and 1 with no value). Over amorphous materials of all sorts, they were 1% high and 2% for 50 bond lengths, and 1% high and 13% for 53 coordination numbers. The index did no better than predicting no change. No formation energy or thermal conductivity was compared.", "properties": {"Young's modulus": {"bar": "missed, with an error in a change of 31%, against a bar of 22% and 143% for predicting no change", "least_change_taken_as_resolved": "37%"}, "dielectric constant κ": {"bar": "missed, with an error in a change of 23%, against a bar of 15% and 40% for predicting no change", "least_change_taken_as_resolved": "27%"}, "mean bond length": {"bar": "missed, with an error in a change of 2.7% among films, against a bar of 2% and 22% for predicting no change", "least_change_taken_as_resolved": "4%"}, "mean coordination number": {"bar": "missed, with an error in a change of 13% (15% among films), against a bar of 10% and 69% for predicting no change", "least_change_taken_as_resolved": "17%"}}, "failed": {"refractive index": "an error in a change of 76%, against a bar of 3.5% and 18% for predicting no change"}}, "atoms_in_the_cell": {"C": 92, "H": 26}, "density_g_per_cm3": 2.661, "youngs_modulus_gpa": 478.515, "mean_coordination": 3.543, "mean_bond_length_angstrom": 1.49, "formation_energy_ev_per_atom": 0.372, "pressure_gpa": 17.423, "bulk_modulus_gpa": 288.077, "shear_modulus_gpa": 195.607, "hse06_gap_between_levels_at_gamma_ev": 0.416, "failures": ["It gave no response to a field. Its gap in r²SCAN is under 0.25 eV, which is too narrow for a finite field."], "structure_from_the_learned_potential": {"cubic_cell_side_angstrom": 8.904, "positions_angstrom": {"C": [[5.803, 8.3, 6.998], [4.262, 3.014, 7.76], [7.793, 8.285, 5.414], [1.427, 6.29, 7.224], [0.978, 7.795, 3.928], [8.553, 4.415, 6.392], [8.729, 3.861, 4.973], [7.446, 1.715, 5.242], [5.003, 8.602, 3.378], [1.046, 2.523, 7.378], [1.297, 0.097, 8.008], [5.159, 0.77, 0.142], [1.256, 7.999, 0.071], [1.152, 1.289, 3.185], [0.096, 5.078, 4.151], [4.338, 4.125, 4.612], [1.448, 3.633, 2.635], [6.493, 1.874, 1.83], [8.727, 3.428, 7.488], [8.3, 8.367, 1.732], [7.658, 8.233, 2.922], [1.559, 6.878, 4.904], [7.584, 3.031, 4.751], [3.701, 1.808, 7.161], [5.288, 2.002, 0.924], [4.86, 5.268, 7.317], [4.828, 5.791, 2.699], [2.997, 0.218, 4.325], [4.524, 5.423, 8.782], [1.333, 5.632, 0.665], [1.334, 1.903, 0.81], [6.489, 3.632, 8.155], [7.277, 5.144, 6.452], [6.18, 7.883, 3.082], [4.073, 0.05, 0.488], [4.96, 4.39, 0.719], [1.362, 8.652, 6.655], [6.068, 6.584, 2.449], [3.311, 0.658, 1.726], [1.352, 6.642, 8.58], [7.168, 3.016, 2.471], [1.556, 5.493, 4.512], [1.202, 1.501, 8.406], [6.605, 4.342, 2.672], [4.043, 4.078, 7.0], [3.65, 6.334, 1.937], [1.263, 3.92, 7.848], [6.126, 0.549, 7.921], [7.444, 8.139, 0.555], [8.337, 7.631, 4.074], [1.373, 3.268, 1.255], [7.521, 0.268, 8.388], [3.607, 8.654, 2.991], [1.503, 0.297, 4.249], [6.273, 4.702, 7.216], [6.552, 3.415, 3.849], [1.96, 4.426, 5.474], [1.497, 7.396, 2.514], [1.394, 4.302, 0.318], [1.203, 5.013, 3.095], [4.028, 6.55, 0.462], [7.091, 5.7, 2.994], [4.59, 5.512, 4.171], [2.948, 7.403, 2.58], [6.26, 8.572, 5.524], [8.39, 0.734, 5.528], [0.942, 8.412, 1.491], [4.82, 6.541, 5.018], [4.375, 6.438, 6.468], [5.268, 3.171, 8.87], [4.407, 7.756, 7.199], [4.028, 7.718, 8.674], [3.02, 2.257, 5.909], [7.52, 6.729, 8.89], [1.5, 2.151, 5.986], [8.021, 6.106, 3.866], [3.572, 1.53, 4.707], [5.029, 1.763, 4.723], [3.339, 3.817, 5.717], [1.678, 0.849, 1.791], [5.226, 3.129, 4.316], [0.971, 0.768, 5.624], [1.231, 4.913, 6.758], [3.976, 2.038, 1.701], [7.718, 3.198, 8.427], [5.304, 4.599, 2.016], [1.157, 3.186, 4.977], [1.419, 2.694, 3.589], [1.483, 7.291, 6.248], [6.147, 1.099, 5.154], [0.99, 6.045, 2.046], [5.472, 7.798, 4.509]], "H": [[7.274, 1.324, 1.345], [4.11, 2.52, 2.65], [8.109, 7.615, 6.207], [8.24, 2.951, 2.513], [4.466, 1.123, 6.874], [7.902, 5.959, 0.641], [6.168, 1.218, 2.626], [6.172, 1.473, 7.346], [3.662, 8.393, 6.732], [8.824, 6.178, 1.965], [7.962, 2.65, 0.402], [6.431, 7.475, 7.285], [8.032, 1.135, 8.741], [3.321, 6.204, 6.393], [3.001, 5.464, 1.871], [3.225, 2.181, 3.9], [6.528, 6.397, 8.634], [3.046, 1.274, 7.823], [0.063, 1.242, 3.078], [8.103, 8.844, 7.549], [6.114, 6.647, 1.383], [8.115, 6.694, 7.991], [3.266, 8.338, 5.019], [7.096, 5.927, 5.741], [3.327, 2.695, 1.137], [6.435, 8.261, 0.939]]}}, "structure_relaxed_by_dft": {"cubic_cell_side_angstrom": 8.904, "positions_angstrom": {"C": [[5.778, 8.295, 7.002], [4.29, 3.003, 7.75], [7.796, 8.288, 5.424], [1.411, 6.301, 7.19], [0.963, 7.809, 3.911], [8.586, 4.434, 6.408], [8.735, 3.873, 4.97], [7.456, 1.726, 5.246], [4.992, 8.589, 3.366], [1.043, 2.524, 7.363], [1.295, 0.106, 7.989], [5.145, 0.77, 0.144], [1.274, 8.0, 0.059], [1.152, 1.299, 3.174], [0.116, 5.108, 4.18], [4.353, 4.134, 4.624], [1.436, 3.641, 2.62], [6.5, 1.857, 1.83], [8.737, 3.415, 7.487], [8.31, 8.361, 1.727], [7.669, 8.236, 2.921], [1.662, 6.898, 4.828], [7.605, 3.035, 4.738], [3.698, 1.807, 7.156], [5.292, 1.999, 0.929], [4.859, 5.267, 7.33], [4.826, 5.781, 2.72], [3.0, 0.233, 4.329], [4.478, 5.419, 8.81], [1.331, 5.643, 0.65], [1.319, 1.903, 0.804], [6.506, 3.628, 8.161], [7.305, 5.196, 6.496], [6.191, 7.877, 3.095], [4.053, 0.059, 0.494], [4.936, 4.38, 0.729], [1.368, 8.652, 6.632], [6.064, 6.574, 2.463], [3.305, 0.659, 1.736], [1.338, 6.644, 8.561], [7.179, 3.002, 2.468], [1.57, 5.484, 4.478], [1.193, 1.498, 8.399], [6.625, 4.335, 2.663], [4.069, 4.071, 6.988], [3.636, 6.322, 1.97], [1.266, 3.921, 7.845], [6.11, 0.541, 7.926], [7.441, 8.131, 0.555], [8.341, 7.645, 4.085], [1.348, 3.271, 1.239], [7.506, 0.251, 8.374], [3.598, 8.653, 2.988], [1.507, 0.311, 4.236], [6.293, 4.729, 7.232], [6.557, 3.422, 3.845], [1.971, 4.439, 5.463], [1.463, 7.405, 2.507], [1.397, 4.301, 0.308], [1.21, 5.013, 3.078], [4.002, 6.553, 0.504], [7.114, 5.702, 2.984], [4.615, 5.509, 4.18], [2.925, 7.374, 2.677], [6.255, 8.577, 5.541], [8.404, 0.743, 5.528], [0.952, 8.411, 1.484], [4.857, 6.538, 5.024], [4.369, 6.432, 6.472], [5.282, 3.17, 8.872], [4.375, 7.747, 7.209], [3.983, 7.715, 8.689], [3.028, 2.267, 5.902], [7.503, 6.715, 8.9], [1.509, 2.156, 5.975], [8.03, 6.117, 3.875], [3.578, 1.544, 4.702], [5.046, 1.774, 4.736], [3.346, 3.821, 5.711], [1.679, 0.853, 1.789], [5.238, 3.139, 4.335], [0.98, 0.779, 5.607], [1.214, 4.91, 6.728], [3.973, 2.044, 1.694], [7.726, 3.176, 8.428], [5.307, 4.591, 2.025], [1.165, 3.198, 4.969], [1.42, 2.708, 3.579], [1.498, 7.294, 6.217], [6.149, 1.113, 5.186], [0.98, 6.041, 2.038], [5.495, 7.792, 4.511]], "H": [[7.271, 1.296, 1.339], [4.084, 2.563, 2.629], [8.118, 7.627, 6.223], [8.254, 2.938, 2.525], [4.448, 1.101, 6.881], [7.889, 5.944, 0.651], [6.159, 1.192, 2.626], [6.158, 1.471, 7.358], [3.624, 8.385, 6.744], [8.802, 6.153, 1.977], [7.953, 2.595, 0.385], [6.392, 7.457, 7.294], [8.031, 1.126, 8.691], [3.329, 6.181, 6.342], [3.004, 5.439, 1.925], [3.249, 2.177, 3.883], [6.504, 6.392, 8.655], [3.04, 1.299, 7.831], [0.06, 1.247, 3.059], [8.061, 8.796, 7.533], [6.085, 6.644, 1.392], [8.075, 6.681, 7.985], [3.273, 8.345, 5.012], [7.151, 6.029, 5.83], [3.325, 2.676, 1.1], [6.438, 8.256, 0.953]]}}, "run_times": ["melt and quenches on learned NEPs in LAMMPS, and an anneal on PET-MAD-S 1.6, 6 runs (118 to 119 atoms): 7,493 to 7,806 s each on 4 vCPUs (AMD EPYC).", "r²SCAN+rVV10 relaxation in VASP, 5 runs (118 to 119 atoms): 217 to 1,357 s each on 16 vCPUs (AMD EPYC, Intel Xeon).", "r²SCAN response to a field in VASP, 2 runs (118 atoms): 1,242 to 1,272 s each on 16 vCPUs (AMD EPYC).", "r²SCAN+rVV10 force constants in VASP, 2 runs (118 atoms): 485 to 527 s each on 16 vCPUs (AMD EPYC).", "r²SCAN+rVV10 elastic constants in VASP, 5 runs (118 to 119 atoms): 391 to 912 s each on 16 vCPUs (AMD EPYC, Intel Xeon).", "HSE06 levels in VASP, 3 runs (118 atoms): 51 to 102 s each on 16 vCPUs (AMD EPYC, Intel Xeon).", "r²SCAN optical spectrum in VASP, 3 runs (118 atoms): 319 to 468 s each on 16 vCPUs (AMD EPYC).", "r²SCAN response to a field in VASP, with no result: 87 s on 16 vCPUs (AMD EPYC)."]}